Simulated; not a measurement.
{"formula": "GdCu2Si2", "space_group": "I4/mmm", "property": "surface energy and work function", "of": {"face": "(0 0 1)", "terminations": ["Gd, with Si at 1.18 Å beneath it as cut", "Si, with 2 Cu at 1.29 Å beneath it as cut"]}, "method": {"name": "r²SCAN on a slab", "program": "dft", "known_error": "In our r²SCAN tests on four faces of Fe and Ni, work functions were 0.25 to 1.0 eV too low, and Fe's mean surface energy matched measurement; other magnets' are untested."}, "notes": ["The slab was started in the crystal's magnetic order, and no other was tried at the face.", "The surface stress is rough: in our test on one face of a metal, it went from 0.8 to 1.9 N/m with the mesh and the thickness.", "The moments are sizes, for each element's outermost atoms, however deep those lie. Each is within a sphere whose radius is about 0.4 of its atom's shortest bond, so a change in that bond at the face changes the value by that alone.", "The cut breaks 25.1 Gd–Cu (3.18 Å), 25.1 Gd–Si (3.06 Å) and 6.3 Si–Si (2.36 Å) bonds per nm², for the two new faces together.", "The slab's two sides differ, so its energy and stress are their means, and any pair of numbers is in the order of the terminations.", "The slab is bare and stoichiometric. A learned potential (PET-OMat, with Tb for Gd) chose its cut and starting positions, from which r²SCAN relaxed it, with its middle held. A reconstruction may have been missed, and no other thickness was tried.", "The remaining notes are on the crystal's structure and ground state.", "r²SCAN can choose the wrong magnetic order in a metal."], "structure": {"cell": {"a": 3.991, "c": 9.901}, "sites": [["Gd", "2a", 0, 0, 0], ["Cu", "4d", 0, 0.5, 0.25], ["Si", "4e", 0, 0, 0.3807]], "relaxed_in": "r²SCAN", "starting_structure": "a calculated one from the Materials Project", "slab": {"atoms": 30, "thickness_A": 14.9, "surface_cell": {"a": 3.99, "b": 7.98, "gamma": 90.0}}}, "values": {"mean_surface_energy_J_per_m2": 1.99, "work_function_eV": [2.27, 4.81], "mean_tensile_surface_stress_averaged_over_directions_N_per_m": -0.4, "outer_atoms_move_out_from_slab_middle_A": [{"Gd": -0.32}, {"Si": -0.18}], "moment_within_spheres_of_topmost_atoms_μB": [{"Gd": 7.1}, {"Gd": 7.09}], "their_moment_within_spheres_in_the_crystal_μB": [{"Gd": 7.08}, {"Gd": 7.08}]}, "ground_state": {"method": "r²SCAN", "program": "dft", "energy_above_hull_meV_per_atom": 0, "magnetic_order": "antiferromagnetic"}, "notes_on_the_results": {"notes": ["Another cut of this face gives 1.94 J/m²."]}, "run_times": {"this_property": ["The learned potential PET-OMat, first guess at the structure, which DFT may not use (10 atoms): 7 s on 4 vCPUs (AMD EPYC).", "The learned potential PET-OMat, screening and relaxations of candidate slabs, 4 runs: from 32 s (at most 96 atoms, 1 face) to 99 s (at most 96 atoms, 12 faces) on 16 vCPUs, summing to 4.1 min.", "r²SCAN relaxation in a fixed cell, 5 runs (spin-polarised, cell with vacuum): from 33 s (30 atoms, 50 k-points, 4 steps) to 3.4 min (30 atoms, 50 k-points, 5 steps) on 16 vCPUs, summing to 11 min.", "r²SCAN single point, 9 runs (spin-polarised): from 33 s (10 atoms, 1,372 k-points) to 5.2 min (40 atoms, 84 k-points, cell with vacuum) on 16 vCPUs, summing to 21 min.", "Together these used 9.6 vCPU-hours.", "These runs were for 5 cuts of its faces together."]}}